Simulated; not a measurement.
{"reaction": "[VO(H₂O)₅]²⁺ + C₂H₄NO₂⁻ ⇌ [VO(C₂H₄NO₂)(H₂O)₃]⁺ + 2 H₂O", "what": "Binding of C₂H₄NO₂⁻, to give V(IV) with 1 × glycinate, at a net charge of +1", "ligand": {"name": "glycinate", "as_a_neutral_molecule": "C₂H₅NO₂", "SMILES_without_its_movable_protons,_and_with_its_donors_numbered": "[NH2:1]CC([O-:2])=[O:3]"}, "about": "An equilibrium in water at 25 °C and infinite dilution, of the sort that decides what wet etches, cleans and polishes dissolve and keep in solution. A complex here has one central atom, and is given in its lowest form found, with whatever number of bound waters that has. Ions and ligands are crossed to fill series, so many of these species would really precipitate, polymerise or react further, or form too slowly to be seen, and none of that is considered.", "series": ["Binding of C₂H₄NO₂⁻, to give M(IV) with 1 × glycinate, at a net charge of +1", "Binding of L, with a charge of −1, to give V(IV) with 1 × L, at a net charge of +1", "Binding of C₂H₄NO₂⁻, to give V(IV) with n × glycinate, at a net charge of +2 − n"], "method": {"solvent": "There are two models of the water, both inside a continuum. The fuller one gives each solute 12 explicit outer waters, beyond any that are bound to its centre. The other has no outer waters. The continuum has no hydrogen bonds, and hydrates small or highly charged ions too weakly, so without outer waters a reaction that neutralises charge is often too favourable by many powers of ten.", "structures": "The learned potential OrbMol-v2, with a cheap continuum and corrections from DFT, searched the number of bound waters, the donors, the protons' places, the shape and the conformation. The lowest forms were then relaxed in B3LYP-D4 by PySCF, in C-PCM water with SMD's radii, with def2-SVP on H to F, def2-TZVP on heavier atoms (less the main groups' f functions), and diffuse functions on N, chalcogens and halogens. They were ranked by their free energy in ωB97M-V, the main method, less 8 kJ/mol for each bound water, which is our estimate of its gain from outer waters. The lowest was given outer waters, as were any close second and any likely form with one or two more bound waters, which may last only among outer ones. The lowest of those was then taken, by that method and the potential's vibrations, or by DFT's own where those were in doubt. It's used in every method. The model with no outer waters uses the form from which that cluster was begun, which needn't be its own lowest. Except under its clusters, a species is described below as it is with no outer waters.", "outer_waters": "The learned potential searched about 250 arrangements of the outer waters on that form, and B3LYP-D4 relaxed the whole of the likeliest cluster in which the solute keeps its protons and ligands. Its vibrations are from one-sided differences of DFT's forces, less the potential's estimate of their anharmonic error. A solute X has the chemical potential of X(H₂O)₁₂, less that of (H₂O)₁₂ at a twelfth of the liquid's concentration. One minimum so stands for the liquid's many arrangements. Bound waters may come off as it relaxes, which leaves more than 12 outer ones, and those further ones are subtracted at water's own chemical potential. The solute's conformation isn't searched again among the waters, so it may keep an inner hydrogen bond that they would really open. A free ligand, or an ion with only water's ligands, usually has the mean of two or three independent searches. Any CCSD(T) value with outer waters is ωB97M-V's, plus what CCSD(T) changes in the reaction without them, in which each proton is for this counted as H₃O⁺ less H₂O. There is none if a species has another form among the waters.", "free_energies": "All methods share the terms for nuclear motion: a rigid rotor with B3LYP-D4's unscaled harmonic vibrations, from differences of its forces, with Grimme's free-rotor entropy for modes under about 100 cm⁻¹. Small imaginary wavenumbers, which waters' nearly free turns often give, count as real. The terms include the spin's multiplicity and the symmetry number, which for a complex and its clusters is that of its donors on the nearest ideal polyhedron, halved if it's chiral and its ligand isn't. A linear complex has the whole molecule's, if that is larger. Other forms, conformers and orbital degeneracy aren't counted. Solutes are at 1 mol/L, and water is the pure liquid.", "energies": "Final energies are single points by PySCF, in the def2-TZVPD basis with density fitting, in SMD's continuum of water at 25 °C, with SMD18's radii for Br and I and at least 2 Å for each metal. Elements past Kr have def2's scalar-relativistic core potentials, and there is no other relativity, no spin–orbit coupling and no counterpoise correction. The second continuum is C-PCM, with 1.2 times the van der Waals radii (1.32 Å for H, and at least 2.4 Å for metals) and no surface tensions. The values in a vacuum are on the same structures. There most ions with two or more negative charges don't bind their last electrons, which only the basis holds in. Open shells are unrestricted. Several fillings of the centre's open shell were tried where its levels lie close.", "water": "With outer waters, a water molecule's chemical potential is the step from (H₂O)₁₂ to (H₂O)₁₃, by the means of about 16 searches of each. Without them, it's that of one molecule in the continuum, at 55.34 mol/L.", "properties": "Charges, spins and Wiberg's bond orders are of ωB97M-V's orbitals in SMD, in intrinsic atomic orbitals that are built on the free atoms' Hartree–Fock orbitals. The frontier levels are that calculation's too, where the lowest empty one is often a diffuse state, and the dipole is about the centre of mass.", "tests": "Of 464 species that were searched again with twice the starts, 13 came out over 14 kJ/mol lower with outer waters, which is 2.5 powers of ten in a constant, and 13 as much higher. The largest fall was 25 kJ/mol. Of 925 searches of outer waters on ions that had several, 1 ended over 25 kJ/mol above their middle one, or the lower of two. Such a stray is left out, but wouldn't be noticed in a complex with a ligand, which nearly always has only one. In 189 reactions with no outer waters, ωB97M-V/def2-QZVPPD was 2.9 kJ/mol from the main method on average (4.2% of their free energies' mean size). In 189 reactions with no outer waters, ωB97M-V by Psi4 was 0.9 kJ/mol from the main method on average (1.3% of their free energies' mean size).", "runs": "The runs below include those on rival forms, whose warnings needn't apply to the forms that are used."}, "doubts": ["Some of these results are doubtful; see the notes after them."], "results": [{"model": "with 12 outer waters", "equation": "[VO(H₂O)₅]²⁺ + C₂H₄NO₂⁻ ⇌ [VO(C₂H₄NO₂)(H₂O)₃]⁺ + 2 H₂O", "known_error": "Against 553 binding constants that were measured, or follow from measured constants, ωB97M-V's values with 12 outer waters were 2.5 powers of ten off on average (50% of their mean size), with a mean error of +1.8. The other methods' average misses were: PBE0-D3(BJ) 3.3, r²SCAN-D4 2.9, CCSD(T) 2.5 (on 131). Between like-charged cases that differ only in the ion or the ligand, the 2741 changes were off by 67% of their measured mean size, and 92% of the 1754 of a power of ten or more had the right sign. Within one oxidation state, the 2708 changes were off by 67% of their measured mean size, and 92% of the 1736 of a power of ten or more had the right sign. The check of ωB97M-V, whose marks were 2 powers of ten, 50% and 85%, was missed. For the 172 with a ligand that we class, like this one, as binding by two donors, the mean error was +2.3, with a standard deviation of 1.8. For the 137 with this case's charges, the mean error was +1.3, with a standard deviation of 2.0. For the 6 with this ion, the mean error was +0.5, with a standard deviation of 1.4. For the 20 with this ligand, the mean error was +0.5, with a standard deviation of 1.9.", "scatter": "Independent searches of one solute's outer waters scatter by about 6 kJ/mol, which here is a standard deviation of about 1.3 in the value.", "log₁₀ K of binding": {"ωB97M-V": 9.4, "PBE0-D3(BJ)": 10.4, "r²SCAN-D4": 9.0}, "agreement": "The 3 methods agree in sign, and span 1.4, or 15% of ωB97M-V's value. They share the structures and the model of the water, whose errors aren't in that spread."}, {"model": "with no outer waters", "equation": "[VO(H₂O)₅]²⁺ + C₂H₄NO₂⁻ ⇌ [VO(C₂H₄NO₂)(H₂O)₃]⁺ + 2 H₂O", "known_error": "Against 553 binding constants that were measured, or follow from measured constants, ωB97M-V's values with no outer waters were 9.3 powers of ten off on average (185% of their mean size), with a mean error of +9.3. The other methods' average misses were: PBE0-D3(BJ) 10.0, r²SCAN-D4 10.1, LC-ωPBE-D3(BJ) 10.4, CCSD(T) 9.1 (on 188). Between like-charged cases that differ only in the ion or the ligand, the 2741 changes were off by 121% of their measured mean size, and 93% of the 1754 of a power of ten or more had the right sign. Within one oxidation state, the 2708 changes were off by 120% of their measured mean size, and 93% of the 1736 of a power of ten or more had the right sign. The check of ωB97M-V, whose marks were 2 powers of ten, 50% and 85%, was missed. For the 172 with a ligand that we class, like this one, as binding by two donors, the mean error was +9.8, with a standard deviation of 4.6. For the 137 with this case's charges, the mean error was +7.7, with a standard deviation of 4.2. For the 6 with this ion, the mean error was +13.8, with a standard deviation of 3.5. For the 20 with this ligand, the mean error was +7.0, with a standard deviation of 3.0.", "log₁₀ K of binding": {"ωB97M-V": 19.5, "PBE0-D3(BJ)": 20.8, "r²SCAN-D4": 20.3, "LC-ωPBE-D3(BJ)": 20.8}, "agreement": "The 4 methods agree in sign, and span 1.3, or 7% of ωB97M-V's value. They share the structures and the model of the water, whose errors aren't in that spread.", "in_another_continuum": {"ωB97M-V in C-PCM": 26.5}}], "free_energy's_parts_kJ_per_mol": {"ωB97M-V energy in a vacuum": -945.0, "ωB97M-V SMD solvation": 841.7, "B3LYP-D4 nuclear motion, with spin and symmetry": -8.0, "total with no outer waters": -111.2, "ωB97M-V change to the model with outer waters": 57.6, "total with 12 outer waters": -53.7}, "species": [{"species": "[VO(H₂O)₅]²⁺", "spin": "doublet", "spins_tried": ["doublet"], "ωB97M-V_⟨S²⟩": 0.769, "coordination_number": 6, "shape": "octahedral", "opposite_each_other": ["H₂O and H₂O", "H₂O and H₂O", "H₂O and O"], "bonds_to_the_centre": [{"donor": "O", "B3LYP-D4_lengths_Å": [1.573], "ωB97M-V_bond_orders": [2.19]}, {"donor": "H₂O", "B3LYP-D4_lengths_Å": [2.045, 2.05, 2.056, 2.06, 2.234], "ωB97M-V_bond_orders": [0.35, 0.34, 0.34, 0.34, 0.18]}], "ωB97M-V_charges_e": {"V": 1.46, "H₂O, on average": 0.19, "O": -0.43}, "ωB97M-V_spin_on_the_centre": 1.16, "most_positive_proton": {"on": "O", "ωB97M-V_charge_e": 0.454, "B3LYP-D4_bond_length_Å": 0.973}, "ωB97M-V_levels_eV": {"highest filled": -10.952, "lowest empty": -0.241}, "ωB97M-V_dipole_D": 12.25, "ωB97M-V_SMD_solvation_energy_kJ_per_mol": -1002.0, "B3LYP-D4_zero_point_energy_kJ_per_mol": 335.9, "symmetry_number": 4, "searched": {"relaxations by the learned potential": 396, "constitutions ranked by DFT": 13, "forms that DFT began to relax": 12}, "other_forms": [{"form": "[VO(H₂O)₄]²⁺", "spin": "doublet", "shape": "square pyramidal", "donors": {"H₂O": 4, "O": 1}, "free_energy_above_it_with_no_outer_waters_kJ_per_mol": {"ωB97M-V": 27.4, "PBE0-D3(BJ)": 23.2, "r²SCAN-D4": 28.2, "LC-ωPBE-D3(BJ)": 22.7}}], "its_clusters_with_outer_waters": [{"hydrogen_bonds_given_to_the_outer_waters": 10, "hydrogen_bonds_taken_from_them": 0, "ωB97M-V_charge_on_them_e": 0.78, "B3LYP-D4_bonds_to_the_centre_Å": {"O": [1.588], "H₂O": [2.02, 2.03, 2.058, 2.071, 2.228]}, "ωB97M-V_chemical_potential_less_that_with_no_outer_waters_kJ_per_mol": -55.7}, {"hydrogen_bonds_given_to_the_outer_waters": 9, "hydrogen_bonds_taken_from_them": 1, "ωB97M-V_charge_on_them_e": 0.7, "B3LYP-D4_bonds_to_the_centre_Å": {"O": [1.583], "H₂O": [2.028, 2.031, 2.039, 2.042, 2.388]}, "ωB97M-V_chemical_potential_less_that_with_no_outer_waters_kJ_per_mol": -37.8}, {"hydrogen_bonds_given_to_the_outer_waters": 10, "hydrogen_bonds_taken_from_them": 2, "ωB97M-V_charge_on_them_e": 0.74, "B3LYP-D4_bonds_to_the_centre_Å": {"O": [1.584], "H₂O": [2.012, 2.02, 2.05, 2.074, 2.325]}, "ωB97M-V_chemical_potential_less_that_with_no_outer_waters_kJ_per_mol": -48.5}]}, {"species": "C₂H₄NO₂⁻", "spin": "singlet", "most_positive_proton": {"on": "N", "ωB97M-V_charge_e": 0.298, "B3LYP-D4_bond_length_Å": 1.021}, "ωB97M-V_most_negative_donor's_charge_e": -0.8, "ωB97M-V_levels_eV": {"highest filled": -9.152, "lowest empty": 1.204}, "ωB97M-V_dipole_D": 8.14, "ωB97M-V_SMD_solvation_energy_kJ_per_mol": -314.9, "B3LYP-D4_zero_point_energy_kJ_per_mol": 174.2, "symmetry_number": 1, "searched": {"relaxations by the learned potential": 132, "constitutions ranked by DFT": 1, "forms that DFT began to relax": 1}, "its_clusters_with_outer_waters": [{"hydrogen_bonds_given_to_the_outer_waters": 0, "hydrogen_bonds_taken_from_them": 6, "ωB97M-V_charge_on_them_e": -0.44, "ωB97M-V_chemical_potential_less_that_with_no_outer_waters_kJ_per_mol": -21.5}, {"hydrogen_bonds_given_to_the_outer_waters": 0, "hydrogen_bonds_taken_from_them": 6, "ωB97M-V_charge_on_them_e": -0.46, "ωB97M-V_chemical_potential_less_that_with_no_outer_waters_kJ_per_mol": -17.7}, {"hydrogen_bonds_given_to_the_outer_waters": 0, "hydrogen_bonds_taken_from_them": 5, "ωB97M-V_charge_on_them_e": -0.42, "ωB97M-V_chemical_potential_less_that_with_no_outer_waters_kJ_per_mol": -10.9}]}, {"species": "[VO(C₂H₄NO₂)(H₂O)₃]⁺", "spin": "doublet", "spins_tried": ["doublet"], "ωB97M-V_⟨S²⟩": 0.766, "coordination_number": 6, "shape": "distorted octahedral", "opposite_each_other": ["H₂O and O", "H₂O and amine N of C₂H₄NO₂", "H₂O and carboxyl O of C₂H₄NO₂"], "bonds_to_the_centre": [{"donor": "carboxyl O of C₂H₄NO₂", "B3LYP-D4_lengths_Å": [1.951], "ωB97M-V_bond_orders": [0.49]}, {"donor": "amine N of C₂H₄NO₂", "B3LYP-D4_lengths_Å": [2.104], "ωB97M-V_bond_orders": [0.41]}, {"donor": "O", "B3LYP-D4_lengths_Å": [1.585], "ωB97M-V_bond_orders": [2.1]}, {"donor": "H₂O", "B3LYP-D4_lengths_Å": [2.083, 2.097, 2.299], "ωB97M-V_bond_orders": [0.3, 0.3, 0.15]}], "ωB97M-V_charges_e": {"V": 1.41, "C₂H₄NO₂": -0.38, "O": -0.51, "H₂O, on average": 0.16}, "ωB97M-V_spin_on_the_centre": 1.14, "most_positive_proton": {"on": "O", "ωB97M-V_charge_e": 0.45, "B3LYP-D4_bond_length_Å": 0.972}, "ωB97M-V_levels_eV": {"highest filled": -10.163, "lowest empty": 0.25}, "ωB97M-V_dipole_D": 17.61, "ωB97M-V_SMD_solvation_energy_kJ_per_mol": -413.6, "B3LYP-D4_zero_point_energy_kJ_per_mol": 390.7, "symmetry_number": 0.5, "searched": {"relaxations by the learned potential": 176, "constitutions ranked by DFT": 32, "forms that DFT began to relax": 9}, "other_forms": [{"form": "[VO(C₂H₅NO₂)(OH)(H₂O)₃]⁺", "spin": "doublet", "shape": "octahedral", "donors": {"carboxyl O of C₂H₅NO₂": 1, "H₂O": 3, "OH": 1, "O": 1}, "the_ligands'_movable_protons_are_on": {"amine N": 1}, "free_energy_above_it_with_no_outer_waters_kJ_per_mol": {"ωB97M-V": 23.4, "PBE0-D3(BJ)": 21.8, "r²SCAN-D4": 11.9, "LC-ωPBE-D3(BJ)": 28.3}}, {"form": "[VO(C₂H₄NO₂)(H₂O)₂]⁺", "spin": "doublet", "shape": "square pyramidal", "donors": {"amine N of C₂H₄NO₂": 1, "carboxyl O of C₂H₄NO₂": 1, "H₂O": 2, "O": 1}, "free_energy_above_it_with_no_outer_waters_kJ_per_mol": {"ωB97M-V": 10.6, "PBE0-D3(BJ)": 5.6, "r²SCAN-D4": 10.6, "LC-ωPBE-D3(BJ)": 6.4}}], "B3LYP-D4_harmonic_wavenumbers_cm⁻¹": "32i 58 81 96 109 126 151 166 170 182 212 235 247 261 324 337 378 394 412 456 464 477 524 539 589 640 667 677 741 921 945 1038 1059 1108 1161 1310 1317 1368 1418 1576 1582 1586 1593 1689 3083 3146 3477 3545 3728 3736 3753 3802 3808 3828", "B3LYP-D4_atoms_Å": "V 0.000 0.000 0.000; N 1.641 1.057 0.784; C 2.130 0.376 2.001; C 1.030 -0.492 2.600; O 0.016 -0.725 1.811; O 1.123 -0.953 3.734; H 1.328 2.007 1.006; H 2.391 1.152 0.094; H 2.962 -0.294 1.734; H 2.496 1.089 2.753; O 0.792 -1.040 -0.896; O -0.355 1.357 -1.559; O -1.113 1.739 1.011; O -1.930 -0.748 -0.230; H -0.285 2.309 -1.369; H 0.164 1.205 -2.367; H -1.910 2.076 0.572; H -1.387 1.531 1.919; H -2.539 -0.245 -0.798; H -2.422 -0.953 0.584", "its_clusters_with_outer_waters": [{"hydrogen_bonds_given_to_the_outer_waters": 7, "hydrogen_bonds_taken_from_them": 4, "ωB97M-V_charge_on_them_e": 0.34, "B3LYP-D4_bonds_to_the_centre_Å": {"carboxyl O of C₂H₄NO₂": [1.965], "amine N of C₂H₄NO₂": [2.119], "O": [1.595], "H₂O": [2.029, 2.052, 2.352]}, "ωB97M-V_chemical_potential_less_that_with_no_outer_waters_kJ_per_mol": -24.5}], "the_first_cluster's_B3LYP-D4_atoms_Å": "V 0.000 0.000 0.000; N 1.694 0.908 0.892; C 1.863 0.465 2.293; C 0.682 -0.382 2.742; O -0.156 -0.727 1.819; O 0.553 -0.718 3.925; H 1.598 1.927 0.855; H 2.520 0.679 0.335; H 2.769 -0.150 2.394; H 1.964 1.324 2.970; O 0.702 -1.169 -0.829; O 0.058 1.400 -1.468; O -1.088 1.797 1.057; O -1.962 -0.544 -0.257; H 0.178 2.391 -1.324; H -0.365 1.246 -2.354; H -1.685 2.258 0.401; H -1.723 1.377 1.678; H -2.453 -0.099 -1.012; H -2.491 -0.387 0.568; O -0.919 0.734 -3.876; H -0.201 0.053 -3.967; H -0.776 1.375 -4.589; O 0.530 3.952 -1.154; H -0.262 4.466 -1.433; H 0.602 4.065 -0.174; O -3.058 0.151 2.141; H -2.796 -0.394 2.928; H -3.983 0.400 2.277; O -5.526 -0.343 -3.137; H -5.483 -1.298 -3.304; H -5.840 0.035 -3.974; O 2.764 3.955 -2.792; H 2.517 4.365 -3.635; H 1.965 4.045 -2.220; O -2.147 -1.345 4.238; H -2.424 -1.039 5.115; H -1.175 -1.177 4.201; O -3.145 0.696 -2.258; H -2.471 0.661 -2.972; H -3.982 0.318 -2.621; O 2.734 1.162 -2.620; H 2.850 2.118 -2.822; H 1.906 1.157 -2.102; O 1.192 -0.982 -3.703; H 1.004 -1.245 -2.780; H 1.862 -0.275 -3.591; O 0.641 3.839 1.571; H -0.083 3.170 1.597; H 0.355 4.567 2.143; O -2.858 2.911 -0.620; H -2.541 3.685 -1.131; H -3.016 2.198 -1.280; O -1.817 5.169 -1.962; H -2.061 6.037 -1.603; H -1.952 5.243 -2.920"}], "notes_on_the_results": {"doubts": ["[VO(H₂O)₅]²⁺: In a cluster with outer waters: It has an imaginary wavenumber of 115i cm⁻¹, which was counted as real, so it may not be a minimum."]}, "run_times": ["a search by a learned potential (OrbMol-v2, with a cheap continuum), with single points by B3LYP-D4 in C-PCM water in PySCF, 4 runs (3 to 20 atoms): 18 to 168 s each on 8 vCPUs (AMD EPYC, Intel Xeon).", "relaxation of the likeliest forms by B3LYP-D4 in C-PCM water, in PySCF, 4 runs (17 to 23 atoms): 170 to 1,604 s each on 8 vCPUs (AMD EPYC, Intel Xeon).", "a search by a learned potential (OrbMol-v2, with a cheap continuum), with single points and forces by B3LYP-D4 in C-PCM water in PySCF, 2 runs (17 to 23 atoms): 227 to 1,864 s each on 8 vCPUs (AMD EPYC).", "relaxation of the likeliest forms by B3LYP-D4 in C-PCM water, in PySCF, 2 runs (3 to 9 atoms): 17 to 30 s each on 4 vCPUs (AMD EPYC).", "vibrations by B3LYP-D4 in C-PCM water, in PySCF, 2 runs (3 to 9 atoms): 5 to 64 s each on 4 vCPUs (AMD EPYC, Intel Xeon).", "def2-TZVPD single points in PySCF, in four functionals in SMD water, and in ωB97M-V also in C-PCM and a vacuum, 11 runs (3 to 23 atoms): 11 to 1,492 s each on 4 vCPUs (AMD EPYC).", "vibrations by B3LYP-D4 in C-PCM water, in PySCF, 6 runs (14 to 23 atoms): 173 to 745 s each on 16 vCPUs (AMD EPYC, Intel Xeon).", "a search of outer waters by a learned potential (OrbMol-v2, with a cheap continuum), 7 runs (45 to 56 atoms): 724 to 1,381 s each on 32 vCPUs (AMD EPYC).", "relaxation with outer waters by B3LYP-D4 in C-PCM water, in PySCF, 7 runs (45 to 56 atoms): 525 to 2,000 s each on 16 vCPUs (AMD EPYC, Intel Xeon).", "vibrations with outer waters by B3LYP-D4 in C-PCM water, in PySCF, 16 runs (45 to 56 atoms): 1,414 to 3,249 s each on 32 vCPUs (AMD EPYC, Intel Xeon).", "def2-TZVPD single points in PySCF, in three functionals in SMD water, 6 runs (45 to 53 atoms): 602 to 1,956 s each on 16 vCPUs (AMD EPYC, Intel Xeon).", "def2-TZVPD single points in PySCF, in three functionals in SMD water (56 atoms): 1,177 s on 32 vCPUs (AMD EPYC)."]}